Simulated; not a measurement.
{"formula": "C7H8IN", "space_group": "P2_12_12_1", "property": "effective masses", "method": {"name": "r²SCAN+rVV10 without spin–orbit coupling or phonons, as the bare bands' conductivity masses, averaged over each edge's carriers at 300 K", "program": "The DFT code and BoltzTraP2 26.3.1", "known_error": "We have no test on crystals of molecules or on bands as narrow as its electrons', whose masses depend strongly on the functional, and whose real carriers often hop as small polarons."}, "notes": ["A carrier's mass is the harmonic mean over directions.", "The distance to the next band is the least at one k-point, among the states within 0.1 eV of the edge.", "Coordinates of k are in the reciprocal axes of the conventional cell.", "The remaining notes are on the crystal's structure and ground state.", "In a crystal of molecules, the gap in r²SCAN+rVV10 was typically 35 to 45% narrower than by G₀W₀ in our tests."], "values": {"electron_mass_mₑ": 6.7, "electron_masses_by_direction_mₑ": {"along a": 3.5, "along c": 11, "along b": 15}, "electron_density_of_states_mass_mₑ": 10, "effective_density_of_conduction_states_at_300_K_per_cm3": 8.4e+20, "conduction_bottom_at": "near k = (0.33, 0.33, 0)", "distance_to_the_next_conduction_band_eV": 0.0, "hole_mass_mₑ": 2.8, "hole_masses_by_direction_mₑ": {"along c": 2.0, "along b": 2.6, "along a": 5.2}, "hole_density_of_states_mass_mₑ": 2.7, "effective_density_of_valence_states_at_300_K_per_cm3": 1.1e+20, "valence_top_at": "Γ", "distance_to_the_next_valence_band_eV": 0.0}, "structure": {"cell": {"a": 5.492, "b": 8.691, "c": 15.306}, "sites": [["C", "4a", 0.0292, 0.0042, 0.4226], ["C", "4a", 0.0228, 0.6374, 0.9329], ["C", "4a", 0.0477, 0.5194, 0.3994], ["C", "4a", 0.1081, 0.5324, 0.9944], ["C", "4a", 0.1344, 0.4146, 0.3384], ["C", "4a", 0.1491, 0.6623, 0.8555], ["C", "4a", 0.1743, 0.5478, 0.4771], ["H", "4a", 0.0774, 0.1985, 0.9774], ["H", "4a", 0.0326, 0.3942, 0.2788], ["H", "4a", 0.048, 0.8811, 0.4091], ["H", "4a", 0.121, 0.0804, 0.1132], ["H", "4a", 0.0636, 0.5557, 0.1336], ["H", "4a", 0.1457, 0.1982, 0.5539], ["H", "4a", 0.2104, 0.0546, 0.4261], ["H", "4a", 0.1267, 0.6436, 0.598], ["N", "4a", 0.0953, 0.662, 0.5338], ["I", "4a", 0.0049, 0.8172, 0.7633]], "relaxed_in": "r²SCAN+rVV10", "starting_structure": "a measured one from the Crystallography Open Database"}, "ground_state": {"method": "r²SCAN+rVV10", "program": "dft", "energy_above_hull_meV_per_atom": 202, "magnetic_order": "none"}, "notes_on_the_results": {"notes": ["The remaining notes are on the crystal's structure and ground state.", "Its volume ends 7% smaller than in the measured structure from which it began. The calculation leaves out thermal and zero-point expansion."]}, "run_times": {"this_property": ["r²SCAN+rVV10 single point with band energies, 7 runs (68 atoms, 12 k-points): from 6 s (bands at 1 k-point) to 1.8 min (bands at 320 k-points) on 16 vCPUs, summing to 7.7 min.", "BoltzTraP2, band interpolation and Boltzmann transport (68 atoms, 12 bands, 480 irreducible k-points): 10 s on 4 vCPUs (AMD EPYC).", "Together these used 2.1 vCPU-hours."]}}